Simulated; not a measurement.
{"formula": "La3ScO6", "space_group": "R-3", "property": "surface energy and band edges", "of": {"face": "(2 1 -3 4)", "termination": "LaO, with LaO at 0.12 Å and O at 0.24 Å beneath it as cut"}, "method": {"name": "r²SCAN on a slab, with HSE06 for the band edges that are marked so", "program": "dft", "known_error": "In our tests on ten faces, ionisation energies were on average 0.4 eV off in HSE06 and 0.8 in r²SCAN, and up to 1.1 and 1.7 too low (MgO), and seven faces' affinities 0.3 and 0.4 eV off on average, and up to 0.9 and 1.2; the surface energy is untested."}, "notes": ["The band edges are the crystal's own, and leave out the face's states in the gap.", "The cut breaks 10.4 La–O (2.38 to 2.50 Å) and 2.6 Sc–O (2.14 to 2.18 Å) bonds per nm², for the two new faces together.", "The slab is bare and stoichiometric. A learned potential (PET-OMat) chose its cut and starting positions, from which r²SCAN relaxed it, with its middle held. A reconstruction may have been missed.", "The remaining notes are on the crystal's structure and ground state.", "The gap in r²SCAN is typically 20 to 30% too narrow, by our tests."], "caution": "Some of these results are doubtful; see the notes after them.", "values": {"surface_energy_J_per_m2": 0.95, "ionisation_energy_eV": 4.73, "electron_affinity_eV": 0.22, "ionisation_energy_hse06_eV": 5.38, "electron_affinity_hse06_eV": -0.26, "gap_at_face_eV": 3.04, "filled_surface_states_above_valence_top_eV": 0.44, "empty_surface_states_below_conduction_bottom_eV": 1.04, "tensile_surface_stress_averaged_over_directions_N_per_m": 0.2, "outer_atoms_move_out_from_slab_middle_A": {"O": -0.17, "La": -0.24}}, "structure": {"cell": {"a": 10.007, "c": 11.429}, "sites": [["La", "18f", 0.0406, 0.2668, 0.2045], ["Sc", "3a", 0, 0, 0], ["Sc", "3b", 0, 0, 0.5], ["O", "18f", 0.0272, 0.1815, 0.8865], ["O", "18f", 0.0308, 0.2025, 0.4056]], "relaxed_in": "r²SCAN", "starting_structure": "a calculated one from the Materials Project", "slab": {"atoms": 160, "thickness_A": 17.2, "surface_cell": {"a": 6.92, "b": 22.18, "gamma": 88.4}}}, "ground_state": {"method": "r²SCAN", "program": "dft", "energy_above_hull_meV_per_atom": 44, "magnetic_order": "none"}, "notes_on_the_results": {"notes": ["The lowest of the face's empty states lies only 1.25 eV under the vacuum level, and so may reach well outside the face.", "The remaining notes are on the crystal's structure and ground state.", "Learned potentials relaxed some other structures of this formula and put them higher, and DFT didn't calculate them, so one may still be lower."]}, "run_times": {"this_property": ["The learned potential PET-OMat, first guess at the structure, which DFT may not use (20 atoms): 9 s on 4 vCPUs (AMD EPYC).", "The learned potential PET-OMat, screening and relaxations of candidate slabs, 5 runs: from 2.3 min (at most 128 atoms, 1 face) to 8.6 min (at most 128 atoms, 14 faces) on 16 vCPUs (AMD EPYC), summing to 25 min.", "r²SCAN relaxation in a fixed cell (100 atoms, 3 k-points, cell with vacuum, 7 steps): 54 s on 16 vCPUs (AMD EPYC).", "r²SCAN single point (100 atoms, 3 k-points, cell with vacuum): 28 s on 16 vCPUs (AMD EPYC).", "r²SCAN single point (20 atoms, 36 k-points): 12 s on 4 vCPUs (AMD EPYC 9R45).", "r²SCAN relaxation in a fixed cell, 5 runs (cell with vacuum): from 31 s (60 atoms, 6 k-points, 7 steps) to 2.1 min (160 atoms, 3 k-points, 7 steps) on 16 vCPUs, summing to 5.5 min.", "r²SCAN single point, 16 runs: from 16 s (60 atoms, 4 k-points, cell with vacuum) to 5.4 min (80 atoms, 48 k-points, cell with vacuum) on 16 vCPUs (AMD EPYC), summing to 21 min.", "r²SCAN single point, 3 runs (20 atoms): from 15 s to 19 s (both of those: 36 k-points) on 4 vCPUs (AMD EPYC), summing to 52 s.", "r²SCAN single point with band energies, 3 runs (cell with vacuum): from 71 s (80 atoms, 9 k-points, bands at 17 k-points) to 3.0 min (160 atoms, 3 k-points, bands at 11 k-points) on 16 vCPUs (AMD EPYC), summing to 6.0 min.", "r²SCAN single point with band energies (20 atoms, 3×3×3 k-mesh, bands at 1 k-point): 9 s on 4 vCPUs (AMD EPYC).", "HSE06 single point with band energies (20 atoms, 3×3×3 k-mesh, bands at 2 k-points): 73 s on 16 vCPUs (Intel Xeon).", "HSE06 single point, 3 runs (cell with vacuum): from 80 s (60 atoms, 4 k-points) to 2.9 min (100 atoms, 2 k-points) on 16 vCPUs (AMD EPYC), summing to 6.0 min.", "Together these used 18 vCPU-hours.", "These runs were for 6 cuts of its faces together."]}}